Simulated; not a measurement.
{"formula": "Pt2In2O7", "space_group": "Fd-3m", "property": "orbital make-up of the electronic states", "method": {"name": "r²SCAN, with Löwdin's projections of the states", "program": "our DFT code", "known_error": "In our tests on 61 crystals, our DFT code and VASP agreed within 0.05 eV on a centre and 1 point on a share nine times in ten, but another choice of orbitals often changes a share by 10 to 60% of itself, and typically moves a centre by 0.1 eV, or by 0.3 for an early metal's d and 0.7 for a metal's p."}, "notes": ["Our DFT code projects the states on free atoms' orbitals, made orthogonal by Löwdin's method, and our own script averages over energy, so counts and shares are approximate.", "A shell's centre is the mean energy of the middle 80% of its filled states, over all its element's atoms, and its marks are the means around their 10% and 90% points. Its count includes its share of the bonds, so a formally empty shell has one too.", "What a shell has below the lowest energy that is counted, as in the 2s bands of N, O and F, is left out, so its count can be short.", "Energies are from the valence-band top, and states are counted down to −12 eV, or −17 for In 5s. A shell may have gaps between its marks, so its centre is a mean and needn't be a level. Weight in a distant band can pull a mark far out, and the centre too.", "The shares of the highest filled and the lowest empty state are means over any states that are degenerate with them. Those within 0.3 eV can differ, since a flatter band nearby can outweigh that state.", "The rest of the states lies in shells that aren't named, such as most elements' outer s, or in no orbital, as between the atoms. At the lowest empty state it is so large that the named shells are a poor description. Most metals' empty p shells aren't projected on, so their neighbours' counts and shares take in part of that weight.", "These states are calculated without spin–orbit coupling, which would split In 5p and Pt 5d.", "The remaining notes are on the crystal's structure and ground state.", "In our tests on compounds of Rh, Ir, Pd, Pt or Au with oxygen or a halogen, the gap in r²SCAN was typically 30 to 50% narrower than HSE06's, which may itself be too wide.", "With spin–orbit coupling a gap in r²SCAN is usually too narrow, so it needn't be nearer the real one than the gap without."], "structure": {"origin_choice": 2, "cell": {"a": 9.993}, "sites": [["Pt", "16c", 0, 0, 0], ["In", "16d", 0.5, 0.5, 0.5], ["O", "8b", 0.375, 0.375, 0.375], ["O", "48f", 0.3426, 0.125, 0.125]], "relaxed_in": "r²SCAN", "starting_structure": "a calculated one from the Materials Project"}, "values": {"filled_shells": {"Pt 5d": {"electrons_per_atom": 7.6, "centre_eV": -3.39, "lower_mark_eV": -7.0, "upper_mark_eV": -0.4}, "In 5s": {"electrons_per_atom": 0.6, "centre_eV": -4.98, "lower_mark_eV": -6.9, "upper_mark_eV": -1.3}, "In 5p": {"electrons_per_atom": 0.7, "centre_eV": -3.63, "lower_mark_eV": -6.4, "upper_mark_eV": -0.6}, "O 2p": {"electrons_per_atom": 4.9, "centre_eV": -3.48, "lower_mark_eV": -6.7, "upper_mark_eV": -0.8}}, "shares_within_0.3_eV_of_the_valence_band_top_percent": {"O 2p": 50, "Pt 5d": 43, "In 5p": 3, "In 5s": 1, "the rest": 2}, "shares_within_0.3_eV_of_the_conduction_band_bottom_percent": {"Pt 5d": 48, "O 2p": 36, "In 5p": 3, "In 5s": 1, "the rest": 12}, "shares_of_the_highest_filled_state_percent": {"O 2p": 54, "Pt 5d": 38, "In 5s": 5, "the rest": 3}, "shares_of_the_lowest_empty_state_percent": {"In 5s": 41, "O 2p": 11, "Pt 5d": 6, "the rest": 42}}, "ground_state": {"method": "r²SCAN", "program": "our DFT code", "energy_above_hull_meV_per_atom": 0, "magnetic_order": "none"}, "run_times": {"this_property": ["Our DFT code, r²SCAN single point with density of states (22 atoms, 5×5×5 k-mesh, 10×10×10 k-mesh for the density of states): 10 s on 16 vCPUs (AMD EPYC)."]}}